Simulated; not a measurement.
{"formula": "Pb2ZnO2Br2", "space_group": "C2/m", "property": "orbital make-up of the electronic states", "method": {"name": "r²SCAN+rVV10, with Löwdin's projections of the states", "program": "our DFT code", "known_error": "In our tests on 61 crystals, our DFT code and VASP agreed within 0.05 eV on a centre and 1 point on a share nine times in ten, but another choice of orbitals often changes a share by 10 to 60% of itself, and typically moves a centre by 0.1 eV, or by 0.3 for an early metal's d and 0.7 for a metal's p."}, "notes": ["Our DFT code projects the states on free atoms' orbitals, made orthogonal by Löwdin's method, and our own script averages over energy, so counts and shares are approximate.", "A shell's centre is the mean energy of the middle 80% of its filled states, over all its element's atoms, and its marks are the means around their 10% and 90% points. Its count includes its share of the bonds, so a formally empty shell has one too.", "What a shell has below the lowest energy that is counted, as in the 2s bands of N, O and F, is left out, so its count can be short.", "In our tests against measurement (in arXiv:1505.05245 and arXiv:2007.11150), r²SCAN put the d states of Zn and Cd 1.6 to 3.2 eV too high.", "Energies are from the valence-band top, and states are counted down to −12 eV, or −17 for Pb 6s and Zn 3d. A shell may have gaps between its marks, so its centre is a mean and needn't be a level. Weight in a distant band can pull a mark far out, and the centre too.", "The shares of the highest filled and the lowest empty state are means over any states that are degenerate with them. Those within 0.3 eV can differ, since a flatter band nearby can outweigh that state.", "The rest of the states lies in shells that aren't named, such as most elements' outer s, or in no orbital, as between the atoms. Most metals' empty p shells aren't projected on, so their neighbours' counts and shares take in part of that weight.", "These states are calculated without spin–orbit coupling, which would split Br 4p and Pb 6p.", "The remaining notes are on the crystal's structure and ground state.", "The gap in r²SCAN+rVV10 is typically 20 to 30% too narrow, by our tests.", "With spin–orbit coupling a gap in r²SCAN+rVV10 is usually too narrow, so it needn't be nearer the real one than the gap without."], "structure": {"cell": {"a": 11.595, "b": 3.871, "c": 7.792, "beta": 121.82}, "sites": [["Pb", "4i", 0.19, 0, 0.7668], ["Zn", "2a", 0, 0, 0], ["O", "4i", 0.1799, 0, 0.0595], ["Br", "4i", 0.4344, 0, 0.6947]], "relaxed_in": "r²SCAN+rVV10", "starting_structure": "a calculated one from the Alexandria database"}, "values": {"filled_shells": {"Pb 6s": {"electrons_per_atom": 1.8, "centre_eV": -6.05, "lower_mark_eV": -7.7, "upper_mark_eV": -0.8}, "Pb 6p": {"electrons_per_atom": 1.1, "centre_eV": -2.93, "lower_mark_eV": -5.0, "upper_mark_eV": -1.0}, "Zn 3d": {"electrons_per_atom": 9.9, "centre_eV": -5.76, "lower_mark_eV": -6.2, "upper_mark_eV": -4.4}, "O 2p": {"electrons_per_atom": 5.0, "centre_eV": -2.78, "lower_mark_eV": -6.4, "upper_mark_eV": -0.9}, "Br 4p": {"electrons_per_atom": 5.5, "centre_eV": -2.27, "lower_mark_eV": -4.3, "upper_mark_eV": -1.0}}, "shares_within_0.3_eV_of_the_valence_band_top_percent": {"O 2p": 44, "Br 4p": 25, "Pb 6s": 20, "Pb 6p": 6, "Zn 3d": 3, "the rest": 2}, "shares_within_0.3_eV_of_the_conduction_band_bottom_percent": {"Pb 6p": 76, "O 2p": 5, "Br 4p": 3, "Pb 6s": 1, "the rest": 14}, "shares_of_the_highest_filled_state_percent": {"O 2p": 43, "Br 4p": 27, "Pb 6s": 19, "Zn 3d": 5, "Pb 6p": 4, "the rest": 2}, "shares_of_the_lowest_empty_state_percent": {"Pb 6p": 78, "O 2p": 5, "Pb 6s": 1, "Br 4p": 1, "the rest": 15}}, "ground_state": {"method": "r²SCAN+rVV10", "program": "our DFT code", "energy_above_hull_meV_per_atom": 17, "magnetic_order": "none"}, "run_times": {"this_property": ["Our DFT code, r²SCAN+rVV10 single point with density of states (7 atoms, 7×7×7 k-mesh, 16×16×16 k-mesh for the density of states): 55 s on 16 vCPUs (Intel Xeon)."]}}